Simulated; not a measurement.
{"formula": "Tl2USb2S6", "space_group": "P-1", "property": "effective masses", "method": {"name": "r²SCAN+rVV10 without spin–orbit coupling or phonons, as the bare bands' conductivity masses, averaged over each edge's carriers at 300 K", "program": "The DFT code and BoltzTraP2 26.3.1"}, "notes": ["A carrier's mass is the harmonic mean over directions.", "The distance to the next band is the least at one k-point, among the states within 0.1 eV of the edge.", "The moments are held in their order, which a real crystal may have lost at 300 K. Another order, even of nearly the same energy, can halve or double a heavy mass.", "Values are capped at 50 mₑ. A heavier mass is only rough, and the interpolation's noise can make it far too light.", "In reality an actinide's 5f bands are much changed by spin–orbit coupling and by correlation, which are left out, so the figures for any edge that is made of them are only a rough guide.", "The remaining notes are on the crystal's structure and ground state.", "A partly filled 5f shell has several states in r²SCAN, and a calculation can end in one that is up to 0.1 eV per atom above the lowest, with another gap and another ranking of the magnetic orders. An order of the 5f electrons can distort a crystal far more here than it really does: in our tests it strained a cubic one by 3.5%.", "The ground state's moments on uranium are the spins alone, without the orbital moments that spin–orbit coupling brings. The real moments on uranium, and their order, may be quite different, or they may vanish.", "r²SCAN puts the filled 5f levels of uranium too high and the empty ones too low, so the real gap may be much wider than r²SCAN's.", "With spin–orbit coupling a gap in r²SCAN+rVV10 is usually too narrow, so it needn't be nearer the real one than the gap without.", "r²SCAN+rVV10 can choose the wrong magnetic order, or give one to a crystal that really has none."], "caution": "Some of these results are doubtful; see the notes after them.", "values": {"electron_mass_mₑ": 16, "electron_masses_by_direction_mₑ": {"at 2° from b": 6.0, "at 8° from the normal to the bc plane": "over 50", "at 9° from the normal to the ab plane": "over 50"}, "electron_density_of_states_mass_mₑ": 11, "effective_density_of_conduction_states_at_300_K_per_cm3": 9.4e+20, "distance_to_the_next_conduction_band_of_its_spin_eV": 0.1, "hole_mass_mₑ": 23, "hole_masses_by_direction_mₑ": {"at 26° from [1−10]": 11, "at 20° from [01−1]": 44, "at 12° from [101]": "over 50"}, "hole_density_of_states_mass_mₑ": 13, "effective_density_of_valence_states_at_300_K_per_cm3": 1.1e+21, "distance_to_the_next_valence_band_of_its_spin_eV": 0.04}, "structure": {"cell": {"a": 7.087, "b": 7.124, "c": 7.577, "alpha": 77.16, "beta": 69.44, "gamma": 60.75}, "sites": [["Tl", "2i", 0.2169, 0.6464, 0.4976], ["U", "1a", 0, 0, 0], ["Sb", "2i", 0.3271, 0.3338, 0.0214], ["S", "2i", 0.0061, 0.3651, 0.7875], ["S", "2i", 0.2126, 0.0464, 0.2116], ["S", "2i", 0.4119, 0.7327, 0.7937]], "relaxed_in": "r²SCAN+rVV10", "starting_structure": "a calculated one from the Alexandria database"}, "ground_state": {"method": "r²SCAN+rVV10", "program": "dft", "energy_above_hull_meV_per_atom": 44, "magnetic_order": "antiferromagnetic", "kind_of_order_is_decided_in_this_method": false}, "notes_on_the_results": {"notes": ["Electrons: 6.05 mₑ at 2° from b, 89 at 8° from the normal to the bc plane and 160 at 9° from the normal to the ab plane, with a harmonic mean of 16.4. Their density-of-states mass, with all bands and valleys, is 11.2 mₑ. At the edge's own wavevector, the next band of its spin lies 0.24 eV higher. Among the states within 0.1 eV of the edge, that vertical distance falls to about 0.10 eV.", "Holes: 10.7 mₑ at 26° from [1−10], 44.5 at 20° from [01−1] and 60 at 12° from [101], with a harmonic mean of 22.6. Their density-of-states mass, with all bands and valleys, is 12.5 mₑ. At the edge's own wavevector, the next band of its spin lies 0.08 eV lower. Among the states within 0.1 eV of the edge, that vertical distance falls to about 0.04 eV.", "The gap of these bands, 0.87 eV, is well under HSE06's, 2.24, so their edges may be other states than the real ones, or have other shapes.", "The magnetic cell is twice as large as the crystal's primitive cell. That folds the bands, so the next band can be the same one, brought from another wavevector.", "The remaining notes are on the crystal's structure and ground state.", "The crystal's relaxation began in space group C2/m with 11 atoms in the primitive cell, and didn't keep that symmetry.", "The magnetic order is undecided, since the lowest states are too close to rank with confidence.", "The gap depends on the order: in r²SCAN+rVV10 and on the same k-points, another state, with a net moment of 2.0 μB per formula unit, has a gap that is 0.11 eV narrower."], "on_the_method": {"known_error": "We have no test on magnets or on bands as narrow as its electrons' and holes', whose masses depend strongly on the functional, and whose real carriers often hop as small polarons."}}, "run_times": {"this_property": ["r²SCAN+rVV10 single point with band energies, 5 runs (22 atoms, 90 k-points, spin-polarised): from 81 s (bands at 46 k-points) to 4.0 min (bands at 302 k-points) on 16 vCPUs (Intel Xeon), summing to 14 min.", "BoltzTraP2, band interpolation and Boltzmann transport (22 atoms, 12 bands, 308 irreducible k-points): 3 s on 4 vCPUs (AMD EPYC).", "Together these used 3.6 vCPU-hours."]}}